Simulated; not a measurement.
{"material": "Al0.75Sc0.25N with P on 2.08% of the anion sites, stress-free", "series": ["Wurtzites with 1 P on anion sites, in a cell of 48 formula units, stress-free: the host changes", "Al0.75Sc0.25N with n P on anion sites, in a cell of 48 formula units, stress-free: the number n changes"], "method": "Plane-wave PAW DFT in our DFT code, with static nuclei, in a neutral periodic cell of 48 formula units, Al36Sc12PN47. Structures were searched with the learned potential PET-MAD, which also proposed the steps, and relaxed on r²SCAN+rVV10's forces at the k-point (¼, ¼, ¼). Values in r²SCAN, PBEsol and LDA are each relaxed again in that functional, on its own lattice, and HSE06's are single points on the r²SCAN+rVV10 structures. Energies, gaps and charges are taken on four k-points that include Γ, after a search for lower electronic states, which also tries spin in the main method, and in the others if the gap is narrow. A gap is between the last filled and the first empty level there, a defect's included. The smooth cutoff is centred at 570 eV, or 510 eV in HSE06. The cell's size and c/a are free, and it keeps its hexagonal shape. The cations are in one fixed quasi-random arrangement. Coordinations are Hoppe's effective ones, with their weighted bond lengths. The dopants' and vacancies' sites aren't searched again in the reversed state, so it can differ in energy. Uniform reversal is a climbing elastic band on which the columns of atoms along c are held in step. The atoms are otherwise free. A barrier is its top over the starting state. That top wasn't tested for a second unstable direction, so a lower way may lie beside it. The polarisation is half the charge that a reversal moves along c, by Berry phases. Those phases, and the images' and the reversed state's energies, are at (¼, ¼, ¼). The steepest slope is the field along c at which the band's own path would run downhill throughout. Nothing is relaxed in a field, so it only estimates the intrinsic coercive field. Real films switch by nuclei and moving walls, at lower fields. The free path holds no atoms, and its barrier depends on the cell's size. It was searched with PET-MAD, on which its way between the saddles rests. The other methods have only the saddle that is highest in the main one.", "known_errors": ["The checks against measurements give mean differences, for r²SCAN+rVV10 unless another method is named. Our marks were set beforehand. A value's is in brackets, and changes between compositions or stresses have to be within 50% of their size, with 80% going the right way.", "The polarisation, against the remanent one of AlScN, AlBN, AlYN, AlGdN, GaScN and ZnMgO films: 7% off on 15 values (mark 10%); the changes are 37% off; 6 of 6 go the right way. This met our marks.", "The steepest slope of a uniform reversal's energy against its polarisation, in stress-free cells, against alloy films' coercive fields: 4.0 times as large on 9 values (mark 50%). This missed our marks. In clamped AlScN it's 6 times. Films switch by nuclei and moving walls.", "That slope's relative changes, against those of coercive fields: the changes are 39% off; 12 of 14 go the right way. This met our marks.", "Barriers have no measured values. Other dopants weren't checked, nor the effects of vacancies.", "VASP's r²SCAN+rVV10 differs by 1% on 6 barriers (of 228 meV per formula unit on average).", "In undoped crystals, on 24 barriers (of 409 meV per formula unit on average), the differences from the RPA are 3% for r²SCAN+rVV10, 4% for r²SCAN, 8% for PBEsol, 4% for LDA and 2% for HSE06.", "The free path is searched twice, the second time harder, and the lower sound one is kept. ", "Our DFT code warns that the Berry phases' mesh is coarse, but 2×2×4 k-points changed 7 polarisations by 0.2% at most.", "Another quasi-random arrangement of the dopants changed 12 uniform barriers by 4% on average, and 19 meV per formula unit at most."], "starting_state": {"r²SCAN+rVV10": {"a_A": 3.24, "c_A": 5.004, "c_over_a": 1.545, "mean_u": 0.3927, "least_and_most_buckling_of_a_column_A": [0.13, 0.63], "volume_per_cation_site_A3": 22.74, "by_element": {"Al": {"coordination": 3.9, "bond_A": 1.904, "bader_charge_e": 2.49}, "Sc": {"coordination": 4.0, "bond_A": 2.082, "bader_charge_e": 1.89}, "N": {"coordination": 3.8, "bond_A": 1.932, "bader_charge_e": -2.34}, "P": {"coordination": 4.1, "bond_A": 2.315, "bader_charge_e": -2.21}}}, "gap_eV": {"r²SCAN+rVV10": 3.25, "HSE06": 4.04}}, "uniform_reversal": {"by the layered hexagonal structure": {"motion": "Each buckled layer flattens, and buckles the other way.", "barrier_meV_per_formula_unit": {"r²SCAN+rVV10": 153.5, "r²SCAN": 163.1, "PBEsol": 116.5, "LDA": 111.3, "HSE06": 152.3}, "polarisation_uC_per_cm2": {"r²SCAN+rVV10": 113.3, "r²SCAN": 113.6, "PBEsol": 112.0, "LDA": 113.0}, "steepest_slope_as_a_field_there_and_back_MV_per_cm": {"r²SCAN+rVV10": [19.2, 18.6], "r²SCAN": [20.2, 19.6], "PBEsol": [15.2, 14.7], "LDA": [15.0, 14.4]}, "reversed_state's_energy_meV_per_formula_unit": {"r²SCAN+rVV10": 14.2, "r²SCAN": 14.2, "PBEsol": 12.8, "LDA": 12.9}, "r²SCAN+rVV10": {"anions'_mean_travel_against_the_cations_A": 1.072, "effective_charge_of_an_anion_over_that_travel_e": -3.0, "images": {"charge_switched_uC_per_cm2": [0.0, 7.4, 17.9, 33.2, 55.3, 86.3, 129.1, 153.8, 178.0, 195.9, 209.2, 219.1, 226.6], "energy_meV_per_formula_unit": [0.0, 8.7, 34.5, 75.3, 119.9, 147.5, 152.9, 146.5, 118.8, 81.3, 46.5, 22.8, 14.2], "largest_force_left_eV_per_A": 0.04}}, "top": {"r²SCAN+rVV10": {"a_A": 3.397, "c_A": 4.324, "c_over_a": 1.273, "mean_u": 0.5136, "least_and_most_buckling_of_a_column_A": [-0.07, 0.0], "volume_per_cation_site_A3": 21.6, "by_element": {"Al": {"coordination": 4.3, "bond_A": 1.959, "bader_charge_e": 2.51}, "Sc": {"coordination": 4.8, "bond_A": 2.112, "bader_charge_e": 1.87}, "N": {"coordination": 4.4, "bond_A": 1.988, "bader_charge_e": -2.35}, "P": {"coordination": 5.0, "bond_A": 2.268, "bader_charge_e": -2.17}}}, "gap_eV": {"r²SCAN+rVV10": 1.86, "HSE06": 2.68}}}}, "lowest_free_path_found": {"search": "PET-MAD relaxed 10 paths, towards 1 reversed state. The one that was kept, by its r²SCAN+rVV10 top, began as the route by the layered hexagonal structure, taken by single columns. It has 21 high summits in PET-MAD, of which r²SCAN+rVV10 refined 1.", "barrier_meV_per_formula_unit": {"r²SCAN+rVV10": 67.7, "r²SCAN": 64.7, "PBEsol": 66.1, "LDA": 68.3, "HSE06": 64.5}, "r²SCAN+rVV10": {"barrier_eV_per_cell": 3.25, "barrier_over_the_lowest_uniform_one": 0.44, "columns_at_the_top": {"under a fifth of the way": 14, "on their way": 2, "over four fifths of the way": 8}}, "top": {"r²SCAN+rVV10": {"a_A": 3.253, "c_A": 5.034, "c_over_a": 1.548, "mean_u": 0.4707, "least_and_most_buckling_of_a_column_A": [-0.64, 0.64], "volume_per_cation_site_A3": 23.07, "by_element": {"Al": {"coordination": 3.9, "bond_A": 1.897, "bader_charge_e": 2.49}, "Sc": {"coordination": 4.0, "bond_A": 2.09, "bader_charge_e": 1.89}, "N": {"coordination": 3.8, "bond_A": 1.926, "bader_charge_e": -2.35}, "P": {"coordination": 4.0, "bond_A": 2.305, "bader_charge_e": -2.21}}}, "gap_eV": {"r²SCAN+rVV10": 3.0, "HSE06": 3.81}}}, "changes": {"from": "AlN with Sc on 25% of the cation sites, stress-free", "the barrier to uniform reversal by the layered hexagonal structure, in meV per formula unit": {"r²SCAN+rVV10": 36.1, "r²SCAN": 36.3, "PBEsol": 31.1, "LDA": 31.5, "HSE06": 37.0, "methods_agree_on_the_sign": "yes"}, "the barrier on the lowest free path found, in meV per formula unit": {"r²SCAN+rVV10": -7.5, "r²SCAN": -8.5, "PBEsol": -5.3, "LDA": -5.1, "HSE06": -7.8, "methods_agree_on_the_sign": "yes"}, "the polarisation that reverses by the layered hexagonal structure, in μC/cm²": {"r²SCAN+rVV10": -3.6, "r²SCAN": -3.7, "PBEsol": -3.6, "LDA": -3.6, "methods_agree_on_the_sign": "yes"}}, "r²SCAN+rVV10_structure_at_the_top_by_the_layered_hexagonal_structure": {"cell_A": [[10.19, 0.0, 0.0], [0.0, 11.766, 0.0], [0.0, 0.0, 8.648]], "fractional_positions": {"Al": "0.9947 0.0051 0.9644; 0.1537 0.2556 0.9692; 0.9981 0.1640 0.2218; 0.1597 0.4186 0.2152; 0.9953 0.0021 0.4740; 0.1548 0.2543 0.4691; 0.9939 0.1679 0.7165; 0.1538 0.4176 0.7223; 0.9952 0.4998 0.9657; 0.9965 0.6662 0.2243; 0.1406 0.9110 0.2202; 0.9956 0.5006 0.4724; 0.1573 0.7508 0.4709; 0.9934 0.6642 0.7144; 0.1514 0.9148 0.7182; 0.3265 0.1953 0.2209; 0.5026 0.4173 0.2195; 0.5057 0.2509 0.4673; 0.3309 0.4963 0.9689; 0.5084 0.7427 0.9604; 0.5232 0.9085 0.2176; 0.5086 0.7494 0.4779; 0.5136 0.9107 0.7211; 0.8367 0.2492 0.9662; 0.6715 0.1625 0.2284; 0.6729 0.9971 0.4719; 0.8341 0.2470 0.4725; 0.6733 0.1639 0.7118; 0.8371 0.4150 0.7173; 0.6736 0.5028 0.9665; 0.8360 0.7498 0.9638; 0.8398 0.9164 0.2250; 0.6735 0.4990 0.4720; 0.8377 0.7523 0.4744; 0.6782 0.6673 0.7158; 0.8375 0.9162 0.7137", "Sc": "0.1553 0.7484 0.9693; 0.3293 0.9981 0.9571; 0.5071 0.2524 0.9771; 0.3340 0.9949 0.4901; 0.3262 0.1790 0.7194; 0.5089 0.4190 0.7213; 0.3347 0.6691 0.2212; 0.3278 0.4916 0.4691; 0.3321 0.6682 0.7191; 0.6767 0.9971 0.9687; 0.8364 0.4106 0.2220; 0.6758 0.6669 0.2231", "N": "0.9942 0.0032 0.2294; 0.1542 0.2568 0.2256; 0.9983 0.1647 0.4767; 0.1483 0.4133 0.4771; 0.9944 0.0054 0.7242; 0.1442 0.2584 0.7281; 0.9960 0.1673 0.9770; 0.1590 0.4202 0.9761; 0.0066 0.5073 0.2281; 0.1516 0.7530 0.2317; 0.9968 0.6634 0.4788; 0.1482 0.9114 0.4848; 0.9958 0.5020 0.7254; 0.1506 0.7520 0.7211; 0.9841 0.6578 0.9757; 0.1480 0.9212 0.9691; 0.5047 0.2525 0.2329; 0.3284 0.1890 0.4739; 0.5142 0.4143 0.4727; 0.3310 0.9917 0.7230; 0.5158 0.2441 0.7223; 0.3193 0.1840 0.9779; 0.5049 0.4297 0.9802; 0.3309 0.4860 0.2206; 0.5075 0.7555 0.2319; 0.3322 0.6757 0.4752; 0.5177 0.9096 0.4888; 0.3200 0.4904 0.7309; 0.5162 0.7477 0.7221; 0.3428 0.6622 0.9747; 0.5071 0.9016 0.9657; 0.6754 0.9965 0.2338; 0.8350 0.2370 0.2337; 0.6683 0.1629 0.4721; 0.8347 0.4139 0.4826; 0.6752 0.0008 0.7196; 0.8322 0.2489 0.7203; 0.6821 0.1694 0.9833; 0.8354 0.4125 0.9690; 0.6618 0.4942 0.2270; 0.8471 0.7579 0.2330; 0.6742 0.6642 0.4824; 0.8362 0.9165 0.4788; 0.6844 0.5067 0.7272; 0.8367 0.7533 0.7207; 0.6744 0.6667 0.9695; 0.8479 0.9086 0.9756", "P": "0.3341 0.0039 0.2246"}}, "run_times": ["one route's r²SCAN+rVV10 relaxations and elastic bands in our DFT code, with starts and steps from PET-MAD (96 atoms): 758 s on 8 vCPUs (AMD EPYC 9755).", "a search for paths with PET-MAD, and its r²SCAN+rVV10 saddles in our DFT code, 2 runs (96 atoms): 2,887 to 4,330 s each on 16 vCPUs (AMD EPYC 9755, Intel Xeon 6975P-C).", "r²SCAN+rVV10 single points in our DFT code, with a search for lower electronic states and Bader charges (96 atoms): 870 s on 8 vCPUs (AMD EPYC 9755).", "the phases, bands and saddle relaxed again in r²SCAN, in our DFT code, with steps from PET-MAD (96 atoms): 622 s on 8 vCPUs (AMD EPYC 9755).", "r²SCAN single points in our DFT code, with a search for lower electronic states (96 atoms): 326 s on 8 vCPUs (AMD EPYC 9755).", "the phases, bands and saddle relaxed again in PBEsol, in our DFT code, with steps from PET-MAD (96 atoms): 394 s on 8 vCPUs (AMD EPYC 9755).", "PBEsol single points in our DFT code, with a search for lower electronic states (96 atoms): 76 s on 8 vCPUs (AMD EPYC 9755).", "the phases, bands and saddle relaxed again in LDA, in our DFT code, with steps from PET-MAD (96 atoms): 333 s on 8 vCPUs (AMD EPYC 9755).", "LDA single points in our DFT code, with a search for lower electronic states (96 atoms): 60 s on 8 vCPUs (AMD EPYC 9755).", "HSE06 single points in our DFT code, with a search for lower electronic states (96 atoms): 34 s on one H100.", "r²SCAN+rVV10 single points in our DFT code, with a search for lower electronic states and Berry phases (96 atoms): 402 s on 8 vCPUs (AMD EPYC 9755).", "r²SCAN single points in our DFT code, with a search for lower electronic states and Berry phases (96 atoms): 387 s on 8 vCPUs (AMD EPYC 9755).", "PBEsol single points in our DFT code, with a search for lower electronic states and Berry phases (96 atoms): 107 s on 8 vCPUs (AMD EPYC 9755).", "LDA single points in our DFT code, with a search for lower electronic states and Berry phases (96 atoms): 92 s on 8 vCPUs (AMD EPYC 9755)."]}